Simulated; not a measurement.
{"formula": "La2Pd6Sb", "space_group": "C2/m", "property": "relaxed structure and formation energy", "method": {"name": "r²SCAN", "program": "dft", "known_error": "On alloys and other crystals with few anions or none in our tests, it missed measured formation enthalpies by 0.05 eV per atom and volumes by 1.5% on average. Its competing phases and elements may have used any of our builds. Put on one zero, their energies agreed within 0.13 meV per atom in nine of ten, but about one magnetic run in fifty ended in another state."}, "notes": ["A learned potential took the relaxation's first steps, and DFT finished it. No distortion of lower symmetry was looked for, except any that an order of spins or orbitals brings, so the crystal may be unstable against one.", "The values with spin–orbit coupling rest on a further run, with no atom moved. All the others leave it out.", "The hull is built from a list of measured and predicted phases of these elements, in the same method. Most of those were relaxed by a learned potential and then loosely by DFT, which in a few left the potential's cell as it was.", "In our tests the cohesive energies of 22 transition metals missed by 0.4 eV per atom on average, and a compound carries its elements' errors in proportion.", "The states at the Fermi level are averaged over about 0.1 eV.", "A label such as Pd1 counts that element's sites, in the structure's order.", "The formation energy is relative to double hcp La, fcc Pd (ferromagnetic in r²SCAN, unlike the real metal; the moments lower that metal by about 10 meV per Pd atom) and rhombohedral Sb.", "Our list of phases has no other structure of this formula, so none was compared."], "values": {"formation_energy_eV_per_atom": -0.813, "energy_above_hull_meV_per_atom": 55, "cohesive_energy_eV_per_atom": 4.7, "band_gap_eV": 0.0, "states_at_fermi_level_per_eV_per_atom": 0.75, "unenhanced_sommerfeld_coefficient_mJ_per_K2_per_mol_of_atoms": 1.76, "density_g_per_cm3": 9.55, "volume_Å3_per_atom": 20.05, "magnetic_order": "none", "formation_energy_with_spin_orbit_eV_per_atom": -0.809, "band_gap_with_spin_orbit_eV": 0.0, "states_at_fermi_level_with_spin_orbit_per_eV_per_atom": 0.75, "dimensions_of_bonding": 3, "is_polar": false, "nearest_neighbours_Å": {"Pd–Sb": 2.62, "La–Pd": 3.0}, "neighbours": {"La": "11 Pd (6 at 3.00 to 3.03 and 5 at 3.47 to 3.58 Å), 3 Sb (2 at 3.51 and 1 at 3.57 Å) and 3 La (1 at 3.97 and 2 at 4.08 Å)", "Pd1": "1 Sb at 2.62 Å, 7 Pd at 2.76 to 3.02 Å and 3 La (2 at 3.02 and 1 at 3.58 Å)", "Pd2": "1 Sb at 2.68 Å, 6 Pd at 2.76 to 3.02 Å and 4 La (2 at 3.00 to 3.03 and 2 at 3.47 to 3.51 Å)", "Sb": "6 Pd (2 at 2.62 and 4 at 2.68 Å) and 6 La (4 at 3.51 and 2 at 3.57 Å) [distorted icosahedron]"}, "lowest_mixture_of_other_formulas": [{"formula": "La8Pd24Sb", "space_group": "Pm-3m", "share_of_atoms": 0.524, "formation_energy_eV_per_atom": -0.854, "structure_is_by_analogy": true}, {"formula": "LaPd4Sb", "space_group": "Cmmm", "share_of_atoms": 0.381, "formation_energy_eV_per_atom": -0.788, "structure_is_by_analogy": true}, {"formula": "LaPdSb", "space_group": "P6_3/mmc", "share_of_atoms": 0.095, "formation_energy_eV_per_atom": -1.268, "structure_is_from": "the Materials Project"}], "energy_above_that_mixture_meV_per_atom": 55}, "structure": {"cell": {"a": 10.005, "b": 5.78, "c": 6.408, "beta": 103.15}, "sites": [["La", "4i", 0.3643, 0, 0.1833], ["Pd", "4i", 0.1215, 0, 0.6777], ["Pd", "8j", 0.1401, 0.2603, 0.3216], ["Sb", "2a", 0, 0, 0]], "relaxed_in": "r²SCAN", "before_relaxation": {"source": "a calculated one from the Alexandria database", "space_group": "C2/m", "cell": {"a": 10.067, "b": 5.856, "c": 6.396, "beta": 103}, "sites": [["La", "4i", 0.3621, 0, 0.1796], ["Pd", "4i", 0.1235, 0, 0.6793], ["Pd", "8j", 0.1376, 0.2625, 0.3208], ["Sb", "2a", 0, 0, 0]]}}, "notes_on_the_results": {"notes": ["The relaxed crystal is itself among the listed phases, one from Alexandria.", "No lower state came from starting with parallel or opposed spins."]}, "run_times": {"relaxation_and_ground_state": ["The learned potential PET-MAD, first guess at the structure, which DFT may not use (9 atoms): 8 s on 4 vCPUs (AMD EPYC).", "r²SCAN single point, 3 runs (9 atoms): from 12 s (180 k-points, light settings) to 16 s (48 k-points, spin-polarised) on 4 vCPUs (AMD EPYC), summing to 43 s.", "r²SCAN single point, 10 runs: from 9 s to 22 s (both of those: 9 atoms, 180 k-points, spin-polarised, light settings) on 16 vCPUs (AMD EPYC), summing to 2.3 min.", "r²SCAN relaxation (9 atoms, 245 k-points, 6 steps): 20 s on 16 vCPUs (AMD EPYC).", "r²SCAN single point with band energies (9 atoms, 288 k-points, bands at 369 k-points): 19 s on 16 vCPUs (AMD EPYC).", "r²SCAN single point with density of states (9 atoms, 100 k-points, 800-point k-mesh for the density of states): 13 s on 16 vCPUs (AMD EPYC).", "r²SCAN+SOC single point with density of states (9 atoms, 100 k-points, 800-point k-mesh for the density of states): 28 s on 16 vCPUs (AMD EPYC).", "Together these used 62 vCPU-minutes."]}}